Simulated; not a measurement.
{"formula": "Zr2IrCu", "space_group": "Fm-3m", "property": "plasma frequency and Fermi velocity", "method": {"name": "r²SCAN", "program": "The DFT code and BoltzTraP2 26.3.1", "known_error": "In our tests on 28 metals, its plasma frequencies missed the measured ones by 13% in the median and were mostly too high, most of all in the magnets Fe and FeSn, at 1.7 and 2.6 times the measured."}, "notes": ["BoltzTraP2 interpolated the bands from 256 irreducible k-points. The sums over the Fermi surface are at 300 K, without spin–orbit coupling. The plasma frequency is Drude's, unscreened. All electrons are taken to have one mean free path λ, which isn't calculated. Correlations that make electrons heavier are left out."], "caution": "The crystal's structure or ground state is in some doubt; see the notes after the results.", "values": {"plasma_frequency_eV": 4.61, "rms_fermi_velocity_1e5_m_per_s": 4.33, "resistivity_times_mean_free_path_1e-16_ohm_m2": 10.8}, "structure": {"cell": {"a": 6.557}, "sites": [["Zr", "8c", 0.25, 0.25, 0.25], ["Ir", "4a", 0, 0, 0], ["Cu", "4b", 0.5, 0.5, 0.5]], "relaxed_in": "r²SCAN", "starting_structure": "a calculated one from the Alexandria database"}, "ground_state": {"method": "r²SCAN", "program": "dft", "energy_above_hull_meV_per_atom": 90, "magnetic_order": "none"}, "notes_on_the_results": {"notes": ["On their own k-mesh, these sums have 0.76 states per eV and atom at the Fermi level.", "The remaining notes are on the crystal's structure and ground state.", "The crystal lies 90 meV per atom above another structure of this formula, one from Alexandria in space group P2_1/m."]}, "run_times": {"this_property": ["r²SCAN single point with band energies, 5 runs (4 atoms, 9×9×9 k-mesh): from 6 s (bands at 45 k-points) to 18 s (bands at 320 k-points) on 4 vCPUs (Intel Xeon), summing to 59 s.", "BoltzTraP2, band interpolation and Boltzmann transport, 3 runs (4 atoms, 4 bands): from 4 s (45 irreducible k-points) to 5 s (256 irreducible k-points) on 4 vCPUs (AMD EPYC), summing to 13 s.", "Together these used 4.8 vCPU-minutes."]}}